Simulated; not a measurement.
{"formula": "BiRhSe", "space_group": "P2_13", "property": "point defect", "of": {"defect": "Br on Se's site"}, "method": {"name": "HSE06 supercell at one k-point, with the atoms held where r²SCAN left them after a search in PBEsol, and corrected for its size", "program": "VASP 6.6.1, with our DFT code for the band gap and the permittivities, and pydefect 0.10.1 for the correction", "known_error": "Twenty donors' levels were 0.13 eV from measured ones on average, but the eight deeper than 0.1 eV were 0.3 off and the worst 1.2."}, "notes": ["Charges from +1 to −1 were calculated, in a supercell of 48 atoms whose images lie 11.0 Å apart. There, at one k-point, VASP relaxed eight defect structures with PBEsol, and then, with r²SCAN, the best at each charge that the defect held. A relaxation stops, often at its first step in the second functional, once it is predicted to gain under 4 meV more in the first or 8 meV in the second, and that gain is counted. One that runs out of steps may have up to 50 meV left. The size correction (after Kumagai and Oba) uses a static permittivity of 35.", "This method can miss carriers that trap themselves on low-spin Co in its oxides, so it may miss one on Rh here, and a shallow level may in truth be deep.", "A DX centre isn't ruled out, since the search has missed that deep state of charge −1 in other such donors. Only the nearest neighbours are listed, so longer bonds may be left out.", "A shallow level's depth isn't the hybrid's own, since the model takes its mass and permittivity from the study in r²SCAN.", "The remaining notes are on the crystal's structure and ground state.", "The ground state's two gaps alone don't show whether spin–orbit coupling has inverted the bands.", "Without spin–orbit coupling, the gap in r²SCAN of a compound of Pb, Bi or Po can be far wider than the real one, as it is in PbTe and Bi₂Te₃.", "With spin–orbit coupling a gap in r²SCAN is usually too narrow, unless the bands are inverted, so it needn't be nearer the real one than the gap without."], "caution": "Some of these results are doubtful; see the notes after them.", "values": {"host_band_gap_eV": 0.7, "stable_charges": [1, 0], "further_charges_may_be_stable": true, "transition_levels": [{"charges": "+1/0", "above_valence_band_eV": 0.68, "below_conduction_band_eV": 0.02, "kind": "shallow donor"}]}, "structure": {"cell": {"a": 6.34}, "sites": [["Bi", "4a", 0.3709, 0.3709, 0.3709], ["Rh", "4a", 0.0127, 0.0127, 0.0127], ["Se", "4a", 0.6219, 0.6219, 0.6219]], "relaxed_in": "r²SCAN", "starting_structure": "a calculated one from the Materials Project"}, "ground_state": {"method": "r²SCAN", "program": "our DFT code", "energy_above_hull_meV_per_atom": 0, "magnetic_order": "none"}, "notes_on_the_results": {"notes": ["VASP then ran HSE06 on two of the defect's structures and on the perfect cell, with the atoms held. Those are the states that were stable in r²SCAN or might become so, and the hybrid hasn't tested any other charge. The valence-band top is the perfect cell's highest level, moved by r²SCAN's step from its k-point to the true top, and the gap of 0.7 eV is HSE06's by our DFT code. These values leave out spin–orbit coupling, which narrows the ground state's gap by 0.11 eV.", "As the Fermi level rises through the gap, the defect's charge goes from +1 to 0. (+1/0) is shallow: no deeper state of its electron was found, and a hydrogen-like model with a calculated band mass of 2.1 free-electron masses binds it by roughly 0.023 eV. No negative state was found to be stable in the gap.", "Counting from the valence-band top, the study from r²SCAN's energies, in the same gap, has (+1/0) shallow, about 0.023 eV from its own band's edge by a hydrogen-like model.", "At a charge of +1, it has 3 Rh at 2.61 to 2.65 Å and 1 Bi at 2.90 Å, where Se had 3 Rh at 2.56 Å and 1 Bi at 2.76 Å.", "In HSE06 some of the charge is in a band at a charge of 0, so that state is left out.", "These further numbers aren't settled. A state at a charge of 0 isn't counted, since some of the charge is in a band. If it is counted, then by HSE06's own states, at +1 and 0, (+1/0) lies 0.11 eV below the conduction-band bottom. The energy of so spread an electron depends on the cell. At its one k-point, the perfect crystal's lowest empty level lies 0.13 eV above the conduction-band bottom, and the electron gains up to 0.13 eV by exchange with itself."]}, "run_times": {"this_property": ["Our DFT code, HSE06 single point with band energies (12 atoms, 54 k-points, bands at 4 k-points): 3.2 min on 16 vCPUs (Intel Xeon).", "Our DFT code, HSE06 single point (12 atoms, 54 k-points): 29 s on 16 vCPUs (Intel Xeon).", "Our DFT code, r²SCAN single point with band energies (12 atoms, 5×5×5 k-mesh, bands at 4 k-points): 16 s on 4 vCPUs (Intel Xeon).", "Our DFT code, r²SCAN DFPT Γ-point phonons, permittivity and Born charges with their ground state (12 atoms, 250 k-points, 360-point k-mesh for the field's response in a reduced basis): 33 min on 16 vCPUs (Intel Xeon).", "pydefect, finite-size charge corrections, 8 runs: 2 to 3 s each on 4 vCPUs (AMD EPYC), summing to 18 s.", "Its runs, timed or not, include those on the perfect crystal, and the semilocal search for the defect's structures."]}}